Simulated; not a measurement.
{"formula": "CsGa2P5O16", "space_group": "Pc", "property": "Bader charges", "method": {"name": "r²SCAN, with Bader's analysis of the density", "program": "our DFT code", "known_error": "In our tests on over 100 crystals, our DFT code's and VASP's mean charges of an element differed by 0.01 e in the median, and by about 0.3 e at most, in perchlorates, where our DFT code's match a calculation with all the electrons."}, "notes": ["Sites are numbered by element in the order of the structure's list, and are given only where an element's atoms differ by 0.05 e or more.", "A Bader charge is not an oxidation state: in a salt it's usually smaller, and in an alloy it also counts how the atoms share the space.", "Our own script averages the atoms' charges, and gives any maximum of the density on a bond between two like atoms of a non-metal or metalloid to those atoms.", "The remaining notes are on the crystal's structure and ground state.", "The gap in r²SCAN is typically 20 to 30% too narrow, by our tests."], "structure": {"cell": {"a": 7.474, "b": 9.256, "c": 10.237, "beta": 112.39}, "sites": [["Cs", "2a", 0.0004, 0.1969, 0.0023], ["Ga", "2a", 0.0671, 0.3693, 0.6092], ["Ga", "2a", 0.6244, 0.1385, 0.2156], ["P", "2a", 0.3825, 0.1397, 0.6189], ["P", "2a", 0.4289, 0.2966, 0.875], ["P", "2a", 0.4807, 0.4551, 0.2356], ["P", "2a", 0.7175, 0.1271, 0.5475], ["P", "2a", 0.8783, 0.4152, 0.2754], ["O", "2a", 0.1825, 0.1997, 0.5532], ["O", "2a", 0.2121, 0.2985, 0.8097], ["O", "2a", 0.3086, 0.4813, 0.6211], ["O", "2a", 0.39, 0.0207, 0.1457], ["O", "2a", 0.4788, 0.2967, 0.2643], ["O", "2a", 0.4997, 0.1813, 0.5261], ["O", "2a", 0.5051, 0.2175, 0.7663], ["O", "2a", 0.5127, 0.4567, 0.8789], ["O", "2a", 0.5252, 0.2309, 0.0158], ["O", "2a", 0.6677, 0.4937, 0.2055], ["O", "2a", 0.7014, 0.0652, 0.4065], ["O", "2a", 0.7675, 0.0117, 0.6615], ["O", "2a", 0.8429, 0.2591, 0.5956], ["O", "2a", 0.848, 0.2539, 0.256], ["O", "2a", 0.9558, 0.461, 0.4285], ["O", "2a", 0.9913, 0.4677, 0.1909]], "relaxed_in": "r²SCAN", "starting_structure": "a measured one from the Crystallography Open Database"}, "values": {"mean_charges_e": {"Cs": 0.93, "Ga": 2.15, "P": 3.89, "O": -1.54}, "charges_of_unlike_sites_e": {"O1": -1.51, "O2": -1.53, "O3": -1.53, "O4": -1.52, "O5": -1.52, "O6": -1.59, "O7": -1.61, "O8": -1.59, "O9": -1.54, "O10": -1.6, "O11": -1.52, "O12": -1.53, "O13": -1.52, "O14": -1.52, "O15": -1.52, "O16": -1.53}, "mean_basin_volumes_Å3": {"Cs": 36.4, "Ga": 6.7, "P": 2.8, "O": 15.6}}, "ground_state": {"method": "r²SCAN", "program": "our DFT code", "energy_above_hull_meV_per_atom": 0, "magnetic_order": "none"}, "notes_on_the_results": {"notes": ["The basins leave out 4% of the cell, where the density is under 0.001 electrons per bohr³."]}, "run_times": {"this_property": ["Our DFT code, r²SCAN single point with Bader charges (48 atoms, 60 k-points): 55 s on 16 vCPUs (AMD EPYC)."]}}